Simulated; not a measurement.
{"formula": "In2AlSb3", "space_group": "I-4m2", "property": "large polarons", "method": {"name": "r²SCAN+rVV10, by Fröhlich's model and Feynman's solution of it, from the band masses, the Born charges and the vibrations at Γ, with the response to a field in r²SCAN", "program": "dft", "known_error": "In our tests on six simple semiconductors and halides, the electrons' coupling lay within 20% of the value that follows from measurements in five (listed by Devreese, arXiv:cond-mat/0004497) and was half of it in CuCl (whose measured phonon we took from memory), and holes, edges of d or f bands and compounds of Pb, Bi or Po weren't tested."}, "notes": ["Spin–orbit coupling is left out. Where the edge is made of the p, d or f levels of In or Sb, it can change a mass severalfold, and the other values change with the mass.", "Masses are in electron masses, at the polar phonons' energy from each band edge, and α is the Fröhlich coupling. The model leaves out short-range forces, which can trap a carrier whatever its α.", "The remaining notes are on the crystal's structure and ground state.", "Without spin–orbit coupling, a narrow gap in r²SCAN+rVV10 of a compound of Sb, Te, Hg or Tl can be too wide as well as too narrow.", "With spin–orbit coupling a gap in r²SCAN+rVV10 is usually too narrow, so it needn't be nearer the real one than the gap without."], "caution": "Some of these results are doubtful; see the notes after them.", "structure": {"cell": {"a": 4.519, "c": 19.214}, "sites": [["In", "4e", 0, 0, 0.3365], ["Al", "2a", 0, 0, 0], ["Sb", "2c", 0, 0.5, 0.25], ["Sb", "4f", 0, 0.5, 0.5762]], "relaxed_in": "r²SCAN+rVV10", "starting_structure": "a calculated one, made by putting other elements into a structure from the Materials Project or the Crystallography Open Database and relaxing it with the learned potential PET-OMat"}, "values": {"electron_frohlich_coupling": 0.049, "electron_polaron_binding_meV": 1.2, "electron_polaron_mass_m_e": 0.047, "hole_frohlich_coupling": 0.112, "hole_polaron_binding_meV": 2.8, "hole_polaron_mass_m_e": 0.26, "mean_longitudinal_polar_phonon_meV": 25}, "ground_state": {"method": "r²SCAN+rVV10", "program": "dft", "energy_above_hull_meV_per_atom": 8, "magnetic_order": "none"}, "notes_on_the_results": {"notes": ["ε∞ is 12.85 and ε₀ is 14.6, and 1/ε∞ − 1/ε₀, as a mean over directions, is 0.00946. The longitudinal polar modes that screen most lie between 22 and 39 meV.", "Electrons, at Γ: the conductivity mass is 0.047, and α uses ⟨√m⟩² = 0.047. Summed over the polar modes, α is 0.05, and with a mean phonon of 25 meV the length √(ħ/2mω) is 56.9 Å. The polaron is bound by 1.2 meV, and its mass is 0.047.", "Holes, at Γ: the conductivity mass is 0.25, and α uses ⟨√m⟩² = 0.25, over 2 bands. Summed over the polar modes, α is 0.11, and with a mean phonon of 25 meV the length √(ħ/2mω) is 24.9 Å. The polaron is bound by 2.8 meV, and its mass is 0.26. With the band's anisotropy, the coupling is taken to add to the polaron's mass as α = 0.13 would in a round band. By direction and band, the masses run from about 0.039 to 1.4 or more, so one mass stands for them only roughly.", "With so narrow a calculated gap, ε∞ and a light band's mass can be far off, and the polarons' values with them."]}, "run_times": {"this_property": ["r²SCAN+rVV10 finite-difference Γ-point phonons with their ground state (6 atoms, 243 k-points): 50 s on 16 vCPUs (AMD EPYC).", "r²SCAN DFPT permittivity and Born charges with their ground state (6 atoms, 243 k-points, 243-point k-mesh for the density and further k-points of its own for the field's response): 36 s on 16 vCPUs (AMD EPYC).", "r²SCAN+rVV10 single point with band energies (6 atoms, 147 k-points, bands at 49 k-points): 12 s on 4 vCPUs (AMD EPYC).", "Together these used 24 vCPU-minutes."]}}